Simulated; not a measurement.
{"formula": "BaBe2(BO3)2", "space_group": "Fddd", "property": "electric field gradients and quadrupole couplings", "method": {"name": "r²SCAN", "program": "dft", "known_error": "In our tests on 74 crystals, 83 quadrupole couplings of various elements lay typically 10% from the measured ones, and within 25% four times in five, though small ones can be far off."}, "notes": ["The gradients are for atoms at rest. Vzz is the tensor's principal value of largest size. A coupling is the size of eQVzz/h, for the isotope's tabulated quadrupole moment Q (Stone, IAEA, INDC(NDS)-0833, 2021). A site's number counts its element's sites in the structure's order.", "The remaining notes are on the crystal's structure and ground state.", "The gap in r²SCAN is typically 20 to 30% too narrow, by our tests."], "caution": "Some of these results are doubtful; see the notes after them.", "values": {"sites": {"Ba": {"Vzz_1e21_V_per_m2": 7.21, "asymmetry": 0.65, "isotope": "137Ba", "quadrupole_coupling_size_MHz": 41.2, "highest_NQR_line_MHz": 22.0}, "Be": {"Vzz_1e21_V_per_m2": 0.25, "asymmetry": 0.62, "isotope": "9Be", "quadrupole_coupling_size_MHz": 0.319, "highest_NQR_line_MHz": 0.169}, "B": {"Vzz_1e21_V_per_m2": 2.8, "asymmetry": 0.15, "Vzz_axis": "at 88° to its shortest bond (to O)", "isotope": "11B", "quadrupole_coupling_size_MHz": 2.75, "highest_NQR_line_MHz": 1.38}, "O1": {"Vzz_1e21_V_per_m2": 5.63, "asymmetry": 0.33, "isotope": "17O", "quadrupole_coupling_size_MHz": 3.48, "highest_NQR_line_MHz": 1.02}, "O2": {"Vzz_1e21_V_per_m2": -5.66, "asymmetry": 0.97, "isotope": "17O", "quadrupole_coupling_size_MHz": 3.51, "highest_NQR_line_MHz": 0.932}}}, "structure": {"origin_choice": 2, "cell": {"a": 6.289, "b": 11.735, "c": 12.999}, "sites": [["Ba", "8a", 0.125, 0.125, 0.125], ["Be", "16g", 0.125, 0.125, 0.5326], ["B", "16f", 0.125, 0.4102, 0.125], ["O", "16f", 0.125, 0.5273, 0.125], ["O", "32h", 0.0819, 0.3521, 0.0361]], "relaxed_in": "r²SCAN", "starting_structure": "a measured one from the Crystallography Open Database"}, "ground_state": {"method": "r²SCAN", "program": "dft", "energy_above_hull_meV_per_atom": 0, "magnetic_order": "none"}, "notes_on_the_results": {"notes": ["Among the atoms of B, Vzz lies along 2 different directions.", "By Löwdin's projections, B's p orbital along the axis of Vzz holds 0.51 electrons, and the two across it 0.63 each on average. These counts move charge from anions to cations, so they compare only between sites with like neighbours, and to about 0.03 electron. In our tests an imbalance of under 0.2 electron followed the gradient poorly.", "Where the asymmetry is near 1, Vzz's sign and axis say little."]}, "run_times": {"this_property": ["r²SCAN single point with electric field gradients (22 atoms, 192 k-points): 6 s on 16 vCPUs (AMD EPYC).", "r²SCAN single point (22 atoms, 192 k-points): 7 s on 16 vCPUs (AMD EPYC).", "Together these used 3.5 vCPU-minutes."]}}